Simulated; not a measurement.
{"formula": "Cu2TiSn", "space_group": "P6_3/mmc", "property": "orbital make-up of the electronic states", "method": {"name": "r²SCAN, with Löwdin's projections of the states", "program": "our DFT code", "known_error": "In our tests on 61 crystals, our DFT code and VASP agreed within 0.05 eV on a centre and 1 point on a share nine times in ten, but another choice of orbitals often changes a share by 10 to 60% of itself, and typically moves a centre by 0.1 eV, or by 0.3 for an early metal's d and 0.7 for a metal's p."}, "notes": ["Our DFT code projects the states on free atoms' orbitals, made orthogonal by Löwdin's method, and our own script averages over energy, so counts and shares are approximate.", "A shell's centre is the mean energy of the middle 80% of its filled states, over all its element's atoms, and its marks are the means around their 10% and 90% points. Its count includes its share of the bonds, so a formally empty shell has one too.", "Energies are from the Fermi level, and states are counted down to −12 eV, or −17 for Ti 3d, Sn 5s and Sn 5p. A shell may have gaps between its marks, so its centre is a mean and needn't be a level. Weight in a distant band can pull a mark far out, and the centre too.", "Densities of states are of both spins, and are converged to about 5%, except beside narrow peaks and in dips. Those at the Fermi level are averaged over about 0.1 eV, so beside a steep edge they take in its tail.", "The rest of the states lies in shells that aren't named, such as most elements' outer s, or in no orbital, as between the atoms. Most metals' empty p shells aren't projected on, so their neighbours' counts and shares take in part of that weight.", "These states are calculated without spin–orbit coupling, which would split Sn 5p."], "values": {"filled_shells": {"Cu 3d": {"electrons_per_atom": 9.7, "centre_eV": -4.12, "lower_mark_eV": -5.1, "upper_mark_eV": -3.0}, "Ti 3d": {"electrons_per_atom": 3.0, "centre_eV": -2.13, "lower_mark_eV": -5.3, "upper_mark_eV": -0.5}, "Sn 5s": {"electrons_per_atom": 1.4, "centre_eV": -8.78, "lower_mark_eV": -10.5, "upper_mark_eV": -3.7}, "Sn 5p": {"electrons_per_atom": 3.4, "centre_eV": -3.96, "lower_mark_eV": -6.8, "upper_mark_eV": -1.3}}, "states_at_the_fermi_level_per_eV_per_atom": 0.32, "mean_states_per_eV_per_atom_in_ranges_from_the_fermi_level": {"−1.5 to 0 eV": 0.4, "−0.3 to 0 eV": 0.21, "0 to 0.3 eV": 0.81, "0 to 1.5 eV": 1.11}, "shares_at_the_fermi_level_percent": {"Ti 3d": 73, "Cu 3d": 8, "Sn 5p": 5, "Sn 5s": 1, "the rest": 12}, "states_at_the_fermi_level_per_eV_per_atom_of_its_element": {"Cu 3d": 0.054, "Ti 3d": 0.94, "Sn 5s": 0.015, "Sn 5p": 0.067}}, "structure": {"cell": {"a": 4.228, "c": 8.053}, "sites": [["Cu", "4f", "1/3", "2/3", 0.6018], ["Ti", "2c", "1/3", "2/3", 0.25], ["Sn", "2a", 0, 0, 0]], "relaxed_in": "r²SCAN", "starting_structure": "a calculated one from the Alexandria database"}, "ground_state": {"method": "r²SCAN", "program": "our DFT code", "energy_above_hull_meV_per_atom": 69, "magnetic_order": "none"}, "notes_on_the_results": {"notes": ["Within 1.5 eV of the Fermi level the density of states, per eV and atom and averaged over about 0.1 eV, is highest (1.94) at +0.40 eV. It stays above half of that from +0.18 to +0.97 eV. Within 1.5 eV of the Fermi level it is lowest (0.20) at −0.15 eV."]}, "run_times": {"this_property": ["Our DFT code, r²SCAN single point with density of states (8 atoms, 500 k-points, 2,592-point k-mesh for the density of states): 77 s on 4 vCPUs (Intel Xeon)."]}}